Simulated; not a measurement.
{"material": "amorphous Sn₆₃In₁₉Al₁₈ oxide", "family": "amorphous oxide semiconductors", "design": {"base": "Sn", "second": "Al", "second_percent": 18, "third": "In", "third_percent": 19, "fourth": null, "fourth_percent": 0}, "nominal_atomic_percent": {"Al": 6.39, "In": 6.75, "O": 64.48, "Sn": 22.38}, "method": "One cell of this glass, which learned potentials quenched from the melt and DFT then relaxed. One cell's values scatter about the glass's. Springs kept the hot anions from pairing. So fast a quench leaves more disorder than a real glass has, and the composition may really crystallise or unmix. VASP then calculated the cells in r²SCAN+rVV10 at one k-point, without spin. A cell counts as relaxed if no force is over 0.15 eV/Å. A learned potential proposes how the ions follow a strain or a field, and directions in which it slides are pinned. That can leave one cell's modulus a fifth too high. The moduli are Voigt's averages, an upper bound. Neighbours are counted within 1.32 times the cation's usual distance to its three nearest anions, and their means are over the cations. The mean bond length averages each kind of bond's median. The formation energy is from the elements' crystals and molecules, whose runs had their own cutoff and k-meshes, with no correction. The electrons' responses are plain r²SCAN's. The spectrum is of independent electrons on a finer mesh, with the empty bands raised by HSE06's shift. Tauc's line is fitted where α is 30,000 to 200,000 per cm, and no gap is given where it ends well below the cells' lowest transitions. The index is at 633 nm, from ε∞ in a finite field, with that spectrum's dispersion.", "check_against_measurements": {"summary": "Against measurements on dense films and bulk glasses of oxides and oxynitrides, this method's mean error, and its root-mean-square error in a change, were: density 1% low and 5% (45 cases); Young's modulus 18% low and 21% (29 cases); index 1% high and 3% (34 cases); dielectric constant κ 3% low and 37% (76 cases); Tauc gap 13% low and 23% (31 cases, and 1 with no value). Over amorphous materials of all sorts, they were 1% high and 2% for 50 bond lengths, and 1% high and 13% for 53 coordination numbers. No formation energy or thermal conductivity was compared.", "properties": {"density": {"bar": "met", "least_change_taken_as_resolved": "12%"}, "Young's modulus": {"bar": "missed, with an error in a change of 21% (23% among films), against a bar of 11% and 64% for predicting no change", "least_change_taken_as_resolved": "26%"}, "refractive index": {"bar": "missed, with an error in a change of 4.1% among films, against a bar of 3.5% and 19% for predicting no change", "least_change_taken_as_resolved": "7%"}, "dielectric constant κ": {"bar": "missed, with an error in a change of 37% (45% among films), against a bar of 15% and 90% for predicting no change", "least_change_taken_as_resolved": "57%"}, "mean bond length": {"bar": "missed, with an error in a change of 2.7% among films, against a bar of 2% and 22% for predicting no change", "least_change_taken_as_resolved": "4%"}, "mean coordination number": {"bar": "missed, with an error in a change of 13% (15% among films), against a bar of 10% and 69% for predicting no change", "least_change_taken_as_resolved": "17%"}}}, "atoms_in_the_cell": {"Al": 6, "In": 6, "O": 64, "Sn": 23}, "density_g_per_cm3": 6.201, "youngs_modulus_gpa": 119.394, "mean_coordination": 5.714, "mean_bond_length_angstrom": 2.05, "formation_energy_ev_per_atom": -1.969, "bulk_modulus_gpa": 123.351, "shear_modulus_gpa": 44.594, "failures": [], "structure_from_the_learned_potential": {"cubic_cell_side_angstrom": 10.743, "positions_angstrom": {"Al": [[10.251, 5.713, 7.734], [6.981, 5.783, 7.847], [6.155, 8.872, 8.454], [2.909, 5.241, 9.674], [9.04, 10.478, 8.055], [2.637, 2.806, 0.343]], "In": [[7.671, 3.977, 2.045], [2.16, 7.215, 2.822], [3.842, 0.372, 9.579], [8.651, 7.832, 9.916], [8.592, 3.105, 8.56], [4.772, 1.317, 2.41]], "O": [[7.263, 10.195, 7.905], [2.957, 3.869, 5.849], [1.635, 5.194, 3.878], [5.771, 10.207, 3.137], [0.53, 0.823, 2.033], [1.33, 10.686, 4.904], [5.606, 2.67, 5.801], [5.969, 4.861, 1.268], [10.054, 10.385, 6.566], [0.429, 7.217, 7.001], [7.378, 9.479, 10.369], [2.766, 8.827, 1.508], [7.865, 8.23, 5.297], [7.626, 4.867, 9.271], [4.007, 9.804, 4.967], [5.587, 0.365, 0.698], [1.765, 1.681, 6.743], [3.587, 1.655, 4.141], [7.327, 2.94, 0.105], [3.882, 3.591, 10.035], [9.215, 1.109, 4.251], [6.357, 5.864, 6.105], [5.833, 1.537, 9.16], [7.827, 2.134, 6.862], [9.808, 4.165, 1.895], [10.392, 9.188, 1.152], [3.36, 3.082, 1.962], [1.991, 7.583, 4.87], [8.094, 0.496, 1.563], [9.912, 9.144, 8.846], [8.878, 6.513, 0.777], [4.989, 7.578, 4.254], [4.693, 9.107, 9.517], [2.329, 7.075, 9.773], [4.18, 0.568, 7.446], [3.067, 0.921, 0.742], [6.554, 2.458, 3.03], [1.813, 1.996, 9.678], [3.598, 6.312, 1.73], [1.866, 9.89, 9.731], [8.198, 8.88, 2.672], [10.298, 4.234, 9.064], [5.598, 4.507, 7.99], [5.444, 8.678, 6.817], [10.454, 6.66, 9.359], [8.904, 1.102, 9.248], [8.52, 3.914, 4.484], [0.111, 4.78, 6.212], [8.635, 5.829, 7.043], [1.991, 4.844, 8.141], [10.542, 8.931, 3.748], [3.641, 6.279, 6.64], [9.795, 6.331, 4.067], [6.632, 0.348, 5.423], [5.69, 7.784, 1.308], [1.687, 4.474, 0.129], [0.797, 2.765, 4.237], [0.557, 6.594, 1.708], [10.227, 2.418, 7.239], [4.543, 4.763, 4.026], [7.012, 7.364, 8.682], [7.269, 5.926, 3.231], [4.546, 6.028, 9.883], [2.137, 9.078, 7.07]], "Sn": [[2.852, 3.507, 3.81], [6.662, 9.518, 1.531], [3.088, 0.598, 5.752], [7.315, 0.961, 10.49], [1.067, 8.303, 8.765], [0.029, 1.382, 5.594], [5.772, 4.303, 10.085], [9.667, 7.558, 2.373], [0.527, 8.943, 5.64], [4.879, 4.519, 6.09], [1.865, 5.615, 6.046], [7.431, 2.155, 4.791], [3.992, 7.711, 0.142], [8.008, 6.262, 5.081], [1.147, 3.007, 8.169], [6.11, 1.135, 7.226], [10.593, 5.295, 0.264], [5.344, 6.178, 2.728], [10.421, 4.387, 3.91], [1.482, 10.272, 0.906], [9.644, 10.583, 2.623], [3.727, 8.13, 5.978], [6.194, 9.211, 4.854]]}}, "structure_relaxed_by_dft": {"cubic_cell_side_angstrom": 10.723, "positions_angstrom": {"Al": [[10.236, 5.697, 7.728], [6.967, 5.771, 7.84], [6.151, 8.859, 8.429], [2.897, 5.233, 9.652], [9.028, 10.466, 8.041], [2.614, 2.808, 0.346]], "In": [[7.662, 3.971, 2.04], [2.157, 7.206, 2.812], [3.864, 0.371, 9.574], [8.643, 7.813, 9.905], [8.564, 3.109, 8.537], [4.757, 1.313, 2.407]], "O": [[7.25, 10.19, 7.897], [2.945, 3.86, 5.85], [1.636, 5.186, 3.867], [5.748, 10.185, 3.12], [0.517, 0.836, 2.018], [1.329, 10.66, 4.89], [5.592, 2.665, 5.789], [5.945, 4.837, 1.268], [10.027, 10.364, 6.547], [0.423, 7.202, 6.986], [7.379, 9.464, 10.349], [2.759, 8.817, 1.496], [7.87, 8.207, 5.286], [7.608, 4.867, 9.272], [3.996, 9.784, 4.944], [5.575, 0.374, 0.68], [1.767, 1.665, 6.751], [3.587, 1.653, 4.143], [7.333, 2.937, 0.117], [3.858, 3.567, 9.999], [9.196, 1.106, 4.238], [6.336, 5.864, 6.101], [5.848, 1.569, 9.14], [7.822, 2.131, 6.838], [9.804, 4.159, 1.907], [10.367, 9.167, 1.14], [3.346, 3.083, 1.958], [1.994, 7.564, 4.863], [8.087, 0.505, 1.564], [9.9, 9.136, 8.833], [8.847, 6.486, 0.785], [4.984, 7.561, 4.239], [4.699, 9.09, 9.499], [2.325, 7.065, 9.747], [4.179, 0.559, 7.446], [3.065, 0.927, 0.744], [6.536, 2.454, 3.02], [1.745, 1.989, 9.7], [3.587, 6.294, 1.716], [1.874, 9.88, 9.706], [8.167, 8.863, 2.673], [10.27, 4.233, 9.056], [5.598, 4.475, 7.973], [5.446, 8.667, 6.794], [10.442, 6.651, 9.345], [8.901, 1.109, 9.227], [8.502, 3.906, 4.484], [0.108, 4.772, 6.188], [8.617, 5.788, 7.034], [1.968, 4.84, 8.124], [10.522, 8.911, 3.74], [3.636, 6.271, 6.644], [9.783, 6.324, 4.071], [6.623, 0.34, 5.406], [5.682, 7.767, 1.299], [1.686, 4.478, 0.133], [0.799, 2.752, 4.229], [0.552, 6.591, 1.7], [10.202, 2.428, 7.215], [4.531, 4.764, 4.026], [7.009, 7.356, 8.659], [7.265, 5.921, 3.221], [4.539, 6.007, 9.853], [2.138, 9.061, 7.054]], "Sn": [[2.849, 3.501, 3.807], [6.645, 9.501, 1.517], [3.084, 0.587, 5.748], [7.322, 0.963, 10.473], [1.066, 8.298, 8.746], [0.029, 1.376, 5.586], [5.755, 4.277, 10.065], [9.636, 7.537, 2.378], [0.52, 8.919, 5.63], [4.866, 4.513, 6.083], [1.863, 5.612, 6.032], [7.413, 2.147, 4.777], [3.986, 7.691, 0.134], [7.996, 6.237, 5.08], [1.14, 2.991, 8.164], [6.1, 1.139, 7.206], [10.569, 5.286, 0.268], [5.336, 6.165, 2.715], [10.405, 4.38, 3.922], [1.477, 10.266, 0.898], [9.625, 10.558, 2.622], [3.732, 8.113, 5.958], [6.199, 9.188, 4.831]]}}, "run_times": ["melt and quench on the learned potential PET-MAD-S 1.6 (with VASP's single points, to correct its pressure), 6 runs (96 to 104 atoms): 2,575 to 3,859 s each on 16 vCPUs (AMD EPYC, Intel Xeon).", "r²SCAN+rVV10 relaxation in VASP, 6 runs (96 to 104 atoms): 345 to 1,135 s each on 16 vCPUs (AMD EPYC, Intel Xeon).", "r²SCAN response to a field in VASP, 4 runs (96 to 104 atoms): 941 to 3,086 s each on 16 vCPUs (AMD EPYC, Intel Xeon).", "r²SCAN+rVV10 force constants in VASP, 4 runs (96 to 104 atoms): 667 to 1,695 s each on 16 vCPUs (AMD EPYC, Intel Xeon).", "r²SCAN+rVV10 elastic constants in VASP, 6 runs (96 to 104 atoms): 961 to 1,553 s each on 16 vCPUs (AMD EPYC).", "HSE06 levels in VASP, 4 runs (96 to 104 atoms): 191 to 374 s each on 16 vCPUs (AMD EPYC).", "r²SCAN optical spectrum in VASP, 4 runs (96 to 104 atoms): 1,026 to 1,861 s each on 16 vCPUs (AMD EPYC, Intel Xeon)."]}